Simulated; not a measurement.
{"formula": "BaAu5In2", "space_group": "Immm", "property": "Mössbauer parameters", "of": {"nucleus": "197Au"}, "method": {"name": "r²SCAN", "program": "dft", "known_error": "Those of linear gold(I) were 11 to 38% too small, and those of square-planar gold(III) up to 1.9 mm/s off, most of all where the measured one is near zero."}, "notes": ["Spin–orbit coupling is left out, which can move the gradients at and beside Au and In. In our tests it moved some heavy elements' by next to nothing, and Bi's in Bi₂Se₃ by over half.", "The line was fitted to shifts from −1.47 to +2.45 mm/s, so one outside that range may be further off."], "caution": "The crystal's structure or ground state is in some doubt; see the notes after the results.", "values": {"sites": {"Au1": {"isomer_shift_mm_per_s": null, "quadrupole_splitting_mm_per_s": 1.9, "Vzz_1e21_V_per_m2": 17.6, "asymmetry": 0.33, "Vzz_axis": "along b"}, "Au2": {"isomer_shift_mm_per_s": null, "quadrupole_splitting_mm_per_s": -1.36, "Vzz_1e21_V_per_m2": -12.6, "asymmetry": 0.27, "Vzz_axis": "at 14° to its shortest bond (to In)"}}}, "structure": {"cell": {"a": 4.478, "b": 7.189, "c": 11.696}, "sites": [["Ba", "2a", 0, 0, 0], ["Au", "2d", 0.5, 0, 0.5], ["Au", "8l", 0, 0.1944, 0.3754], ["In", "4j", 0.5, 0, 0.2609]], "relaxed_in": "r²SCAN", "starting_structure": "a calculated one from the Alexandria database"}, "ground_state": {"method": "r²SCAN", "program": "dft", "energy_above_hull_meV_per_atom": 52, "magnetic_order": "none"}, "notes_on_the_results": {"notes": ["The parameters are for atoms at rest. Velocities are for the γ ray of 77.3 keV. The splitting has the sign of eQVzz, for the ground level's tabulated quadrupole moment Q of +547 mb (Stone, IAEA, INDC(NDS)-0833, 2021). A site's number counts its element's sites in the structure's order.", "At Au1 the isomer shift comes out as +1.83 mm/s.", "At Au2 the isomer shift comes out as +3.47 mm/s.", "By Löwdin's projections in the DFT code, Au1's d orbitals hold 9.73 electrons, and dxy + dx²−y² − (dxz + dyz)/2 − dz² is −0.04, with z along the axis of Vzz; Au2's d orbitals hold 9.71 electrons, and dxy + dx²−y² − (dxz + dyz)/2 − dz² is +0.03, with z along the axis of Vzz. These counts move charge from anions to cations, so they compare only between sites with like neighbours, and to about 0.03 electron. A positive imbalance makes Vzz more positive, but uneven p orbitals, which aren't counted, often outweigh it.", "The isomer shift is against a source in Pt, from the density at the nucleus by a straight line that is fitted to the measured shifts of 12 sites. It misses those by nearly a fifth of their range, so the shift isn't given as a value.", "The remaining notes are on the crystal's structure and ground state.", "The crystal lies 52 meV per atom above another structure of this formula, one built by analogy with a form of BaAu₅Ge₂, in space group Pnma."]}, "run_times": {"this_property": ["r²SCAN single point with electric field gradients (8 atoms, 2,160 k-points): 1.7 min on 4 vCPUs (Intel Xeon).", "r²SCAN single point with electric field gradients on a coarser k-mesh as a check (8 atoms, 960 k-points): 74 s on 4 vCPUs (Intel Xeon).", "r²SCAN single point (8 atoms, 540 k-points): 79 s on 4 vCPUs (Intel Xeon).", "Together these used 17 vCPU-minutes."]}}